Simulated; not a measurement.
{"formula": "Mg4Ta2O9", "space_group": "P-3c1", "property": "Seebeck coefficient against doping and temperature", "of": {"carriers": "holes"}, "method": {"name": "Boltzmann equation at a constant relaxation time, on HSE06's bands with spin–orbit coupling, as our own script fitted them to its levels and r²SCAN's", "program": "The DFT code and BoltzTraP2 26.3.1", "known_error": "In our only tests with gaps over 1 eV in r²SCAN, on three oxides and TiCoSb, whose gaps reach 2.2 eV, it fell short of all 14 measured coefficients, typically by a third. Our checks add no k-points between the lines that a note describes, so a value can occasionally be off by several times what they show, above all where many bands cross near an edge, as in a supercell."}, "notes": ["Each mass is that of one parabolic band with as many holes and the same conductivity or Seebeck coefficient.", "The values without an axis are for grains of all orientations side by side.", "While one sign of carrier conducts, the coefficient depends on how the relaxation time changes with energy, and not on its length. The second set of values has scattering in proportion to the density of states, which in doped crystals missed measurements by more, nearly always falling short, and sometimes had the wrong sign.", "Doping only moves the Fermi level in the static crystal's bands, which is crude at 10²¹ per cm³. Phonon drag and polarons are left out, and whether the crystal can be so doped or so heated isn't calculated.", "The remaining notes are on the crystal's structure and ground state.", "In a wide-gap oxide of Ti, V, Nb, Ta, Mo or W, the gap in r²SCAN is typically 0 to 15% below the measured edge of absorption, by our tests."], "caution": "Some of these results are doubtful; see the notes after them.", "structure": {"cell": {"a": 5.156, "c": 14.03}, "sites": [["Mg", "4d", "1/3", "2/3", 0.0162], ["Mg", "4d", "1/3", "2/3", 0.3094], ["Ta", "4c", 0, 0, 0.1426], ["O", "6f", 0.2885, 0, 0.25], ["O", "12g", 0.0287, 0.3467, 0.9153]], "relaxed_in": "r²SCAN", "starting_structure": "a measured one from the Crystallography Open Database"}, "values": {"net_doping_per_cm3": [1e+18, 1e+19, 1e+20, 1e+21], "seebeck_coefficient_microvolt_per_K": {"300 K": [648, 451, 270, 137], "600 K": [776, 578, 381, 194], "900 K": [825, 627, 429, 233]}, "seebeck_coefficient_with_scattering_by_density_of_states_microvolt_per_K": {"300 K": [524, 328, 143, 29], "600 K": [665, 466, 271, 97], "900 K": [739, 541, 344, 154]}, "seebeck_coefficient_by_axis_microvolt_per_K": {"a": {"300 K": [647, 450, 270, 138], "600 K": [777, 578, 382, 195], "900 K": [823, 625, 427, 231]}, "c": {"300 K": [null, null, null, null], "600 K": [null, null, null, null], "900 K": [null, null, null, null]}}, "conductivity_over_relaxation_time_1e18_per_ohm_m_s": {"300 K": [0.011, 0.11, 1.0, 8.0], "600 K": [0.0062, 0.062, 0.61, 5.3], "900 K": [0.004, 0.04, 0.4, 3.6]}, "conductivity_over_relaxation_time_by_axis_1e18_per_ohm_m_s": {"a": {"300 K": [0.014, 0.14, 1.3, 10], "600 K": [0.0082, 0.081, 0.8, 7.0], "900 K": [0.0052, 0.052, 0.52, 4.7]}, "c": {"300 K": [null, null, null, null], "600 K": [null, null, null, null], "900 K": [null, null, null, null]}}, "fermi_level_below_the_valence_band_top_eV": {"300 K": [-0.12, -0.06, 0.0, 0.09], "600 K": [-0.33, -0.21, -0.09, 0.04], "900 K": [-0.58, -0.4, -0.22, -0.03]}, "conductivity_mass_in_electron_masses": {"300 K": [2.6, 2.6, 2.8, 3.5], "600 K": [4.5, 4.5, 4.6, 5.3], "900 K": [7.1, 7.1, 7.1, 7.8]}, "seebeck_mass_in_electron_masses": {"300 K": [3.3, 3.3, 3.7, 5.4], "600 K": [4.5, 4.5, 4.5, 4.6], "900 K": [4.4, 4.4, 4.3, 4.3]}, "highest_power_factor_over_relaxation_time_1e10_W_per_m_K2_s": {"300 K": 15, "600 K": 20, "900 K": 20}, "doping_at_that_power_factor_per_cm3": {"300 K": 1e+21, "600 K": 1e+21, "900 K": 1e+21}, "seebeck_coefficient_at_that_power_factor_microvolt_per_K": {"300 K": 137, "600 K": 194, "900 K": 233}, "gap_of_these_bands_eV": 5.92}, "ground_state": {"method": "r²SCAN", "program": "dft", "energy_above_hull_meV_per_atom": 0, "magnetic_order": "none"}, "notes_on_the_results": {"notes": ["The bands are r²SCAN's, corrected by a fit to HSE06's own levels at 37 k-points. Near the edges the fit misses a point that is left out of it by about 4 meV, on average.", "The bands have a gap of 5.92 eV, against a gap of 4.79 eV in r²SCAN with spin–orbit coupling.", "The sums count the calculated bands' states within 1.2 eV of the band edges, with BoltzTraP2's limit on the Fermi function's argument (fd._FD_XMAX) set to 60. For the second set, our script finds the mean squared velocity at each energy in bins of 0.005 meV, on up to eight randomly shifted k-meshes.", "BoltzTraP2 interpolated the bands from 483 k-points that symmetry leaves distinct, and misses further points near the edges by about 1 meV. The crystal's lattice planes lie up to 14.0 Å apart, so each k-point near a band edge was put on a line of 16 across the zone, at right angles to those planes. As a check, the sums were repeated with lines of half as many, and with a Fourier series that is smoother from one line to the next, each time with other random shifts. That changes the given tables of Seebeck coefficients and conductivities by 5% or less, with a coefficient's size taken as at least 86 μV/K and at most 500. Any that it changes by over 5%, or doesn't give, is null, as is an axis's coefficient wherever its conductivity is. So is any mass or power factor that rests on one, or itself changes by over 10%, or whose best doping isn't settled.", "The highest power factor is sought among the dopings of 10¹⁷ to 10²¹ per cm³ that give the coefficient the carriers' own sign, and leave the Fermi level within 0.5 eV of the gap. At 300, 600 and 900 K it is still rising at one of those limits."]}, "run_times": {"this_property": ["r²SCAN+SOC single point with band energies, 11 runs (30 atoms, 36 k-points): from 17 s (bands at 7 k-points) to 2.9 min (bands at 63 k-points) on 16 vCPUs, summing to 19 min.", "Gaussian-process model of a hybrid's correction to the bands, 3 runs: 1 to 2 s each on 4 vCPUs (Intel Xeon), summing to 4 s.", "HSE06+SOC single point with band energies, 5 runs (30 atoms, 36 k-points, bands at 6 k-points, light settings): 2.8 to 3.0 min each on 32 vCPUs (AMD EPYC), summing to 15 min.", "BoltzTraP2, band interpolation and Boltzmann transport, 3 runs (30 atoms, 30 bands): from 40 s (247 irreducible k-points) to 63 s (483 irreducible k-points) on 4 vCPUs (AMD EPYC), summing to 2.5 min.", "Together these used 13 vCPU-hours."]}}